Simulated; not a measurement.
{"formula": "BaCa2Ti2H14", "space_group": "I4/mmm", "property": "electronic permittivity and Born charges", "method": {"name": "HSE06 perturbation theory, with the ions held, on the structure from r²SCAN", "program": "dft", "known_error": "In our tests of HSE06 on 19 crystals without moments, the electronic permittivity was typically 2% from the measured one, and at worst 35% too low."}, "notes": ["The indices and the reflectance, at normal incidence, hold well below the gap and above the vibrations, and the polarisability is by Clausius and Mossotti's relation. A single permittivity is a mean over directions, and the single index and the reflectance follow from the mean electronic permittivity. The principal indices are listed lowest first, and the birefringence is their spread.", "Tensors have x along a and y in the plane of a and b, and a Born tensor is that of the atom at its site's listed position, with a row for each direction of the field. An element's sites are numbered in the structure's order.", "The structure's stability wasn't tested in HSE06.", "The remaining notes are on the crystal's structure and ground state.", "The gap in r²SCAN is typically 20 to 30% too narrow, by our tests."], "values": {"electronic_permittivity": 4.89, "refractive_index": 2.21, "principal_refractive_indices": [2.115, 2.115, 2.393], "birefringence": 0.278, "reflectance_below_the_gap": 0.142, "electronic_polarisability_Å3_per_formula_unit": 24.8, "electronic_permittivity_tensor": [[4.47, 0, 0], [0, 4.47, 0], [0, 0, 5.72]], "born_charges_e": [{"site": "Ba", "mean": 2.76, "tensor": [[3.18, 0, 0], [0, 3.18, 0], [0, 0, 1.9]]}, {"site": "Ca", "mean": 2.45, "tensor": [[2.26, 0, 0], [0, 2.26, 0], [0, 0, 2.81]]}, {"site": "Ti", "mean": 1.08, "tensor": [[0.47, 0, 0], [0, 0.47, 0], [0, 0, 2.29]]}, {"site": "H1", "mean": -0.82, "tensor": [[-0.49, 0, 0], [0, -0.49, 0], [0, 0, -1.49]]}, {"site": "H2", "mean": -0.62, "tensor": [[-0.55, 0, 0], [0, -0.21, 0], [0, 0, -1.09]]}, {"site": "H3", "mean": -0.71, "tensor": [[-0.77, -0.25, 0.13], [-0.25, -0.77, 0.13], [0.27, 0.27, -0.6]]}]}, "structure": {"cell": {"a": 5.191, "c": 13.646}, "sites": [["Ba", "2a", 0, 0, 0], ["Ca", "4d", 0, 0.5, 0.25], ["Ti", "4e", 0, 0, 0.4039], ["H", "4e", 0, 0, 0.2703], ["H", "8j", 0.2392, 0.5, 0], ["H", "16m", 0.2345, 0.2345, 0.3585]], "relaxed_in": "r²SCAN", "starting_structure": "a calculated one from the Open Quantum Materials Database"}, "ground_state": {"method": "r²SCAN", "program": "dft", "energy_above_hull_meV_per_atom": 0, "magnetic_order": "none"}, "run_times": {"this_property": ["HSE06 single point (19 atoms, 32 k-points): 9 s on 16 vCPUs (AMD EPYC).", "HSE06 DFPT permittivity and Born charges with their ground state (19 atoms, 32 k-points, further k-points of its own for the field's response): 35 s on 16 vCPUs (AMD EPYC).", "Together these used 12 vCPU-minutes."]}}